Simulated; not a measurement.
{"material": "amorphous SiO₂/largely crystalline HfO₂ with an oxide layer of 75% Ca and 25% Nb", "family": "dipole layers between amorphous silica and largely crystalline hafnia", "design": {"dopant": "Nb", "codopant": "Ca", "share": 75}, "added_cations_1e14_per_cm2": {"Ca": 5.44, "Nb": 1.81}, "method": "Learned potentials made this structure. NEP89 quenched the two films, and PET-MAD relaxed them, and then, with every mass set to 25 u, melted the middle of the stack at 5000 K, held it at 3200 K for 4.5 ps, cooled it to 1400 K in 9 ps and then to 100 K, and relaxed it. r²SCAN at 500 eV (PAW, Γ point, dipole correction) then relaxed it for up to 12 steps, towards 0.12 eV/Å. Atoms tagged 0 stayed where the potentials put them, and those tagged 2 moved as one body. The undoped stacks' and crystalline oxides' values were calculated beforehand in the DFT code, with the same PAW files. A threshold shift is the vacuum step of a blank, which is the same stack with a layer of HfO₂, less this stack's.", "check_against_measurements": "This method missed its check: for six elements, differences between mean shifts were 0.32 V off, where 0.25 was allowed and predicting no change gives 0.44. That supports a large change's direction, and not its size. The other quantities are unchecked. No measured shift was compared for Ca. No measured shift was compared for Nb.", "limits": "There is no silicon channel, gate metal or fixed charge, and the layer was put at the interface by hand. The potentials have no explicit long-range electrostatics. PET-MAD's energies favour large dipoles more than r²SCAN's do, so it probably exaggerates differences between layers. The slab's free faces can set its gap. The melt's height is fixed by an assumed volume for each oxide, which the added thickness mostly repeats.", "note": "This is one small glass. Its step scatters from glass to glass by 0.6 to 1.2 V, depending on the layer, so only the mean of many is a prediction. A state's shares are as the DFT code divides it among the atoms, and another division would give other shares.", "zero_of_the_shifts": "The blank only adds HfO₂ to HfO₂, which should shift nothing, yet its vacuum step lies 0.26 ± 0.05 V from that of the stack with no layer, for an unknown cause. So the zero of these shifts is unsure by about that much, and those from the blank were mostly more negative than the measured ones.", "threshold_shift_of_all_cells_V": {"mean": -0.777, "standard_error": 0.077, "cells": 128, "mean_from_the_stack_with_no_layer": -0.513}, "r2SCAN": {"vacuum_step_hafnia_less_silica_eV": 0.512, "slab_gap_eV": 3.294, "highest_filled_state_shares": {"O": 0.96, "Si": 0.0, "Hf": 0.04, "Ca": 0.0, "Nb": 0.0}, "lowest_empty_state_shares": {"O": 0.33, "Si": 0.01, "Hf": 0.04, "Ca": 0.02, "Nb": 0.6}, "threshold_shift_V": -1.26, "largest_force_left_eV_per_angstrom": 0.418, "dopants": {"Ca": {"effective_coordination_number": 4.8, "oxygen_bond_angstrom": 2.356, "share_of_its_oxygens_on_Si": 0.72, "share_of_its_oxygens_on_Hf": 0.32}, "Nb": {"effective_coordination_number": 4.84, "oxygen_bond_angstrom": 1.933, "share_of_its_oxygens_on_Si": 0.27, "share_of_its_oxygens_on_Hf": 0.64}}, "Si_O_Si_bridges": 39, "oxygens_on_one_Si": 17, "O_O_bonds": 0}, "structure_from_the_learned_potentials": {"cell_angstrom": [10.5, 10.5, 29.0], "elements": "O Si Si O Si Si O O O O O O O O Si Si O Si O O Si O Si O O O O O O O O O Si Si Si Si O Si O O O O O O O O O Si Si Si O O Si O Si Si Si O O Si O Si O O O O O O O O Si O O O O Hf O Hf Hf O O Hf O O Hf O O O O O O O O O Hf O O O O Hf Hf O Hf Hf Hf O O Hf O Hf O O Hf Hf Hf O Hf O Hf Hf O Hf O O O O O O O O O O O O Hf O O Hf O O Hf Hf O O O O O O O Ca O Nb Ca O O Ca O Ca Ca Ca Nb O O", "tags": "0011110101001001111010101000011110000011100111111000010001011110000010012121122121112112222211121212122112222122222112121111111221211112222112121111111111111111111", "positions_angstrom": [[3.792, 8.636, 7.783], [7.759, 6.128, 6.05], [8.987, 0.921, 9.056], [4.979, 9.775, 12.262], [10.356, 8.826, 9.025], [3.896, 9.265, 11.093], [2.529, 9.743, 5.854], [3.908, 5.179, 9.99], [0.84, 8.974, 7.658], [9.71, 7.307, 9.102], [9.82, 1.981, 8.186], [0.315, 0.647, 6.166], [0.403, 9.165, 10.452], [5.934, 2.507, 5.76], [5.158, 8.145, 8.525], [6.178, 0.387, 12.09], [7.959, 3.79, 11.962], [3.14, 1.249, 9.193], [4.542, 6.527, 12.396], [5.305, 6.587, 8.142], [8.202, 9.956, 14.125], [7.894, 6.068, 7.661], [4.8, 5.284, 11.501], [7.062, 10.428, 5.714], [4.553, 3.902, 12.324], [6.581, 5.103, 5.602], [7.075, 1.338, 7.912], [5.059, 8.904, 5.477], [7.426, 7.683, 5.641], [4.891, 8.473, 10.059], [2.789, 8.514, 11.9], [6.192, 0.646, 10.459], [7.371, 4.251, 10.525], [0.003, 4.905, 6.189], [1.467, 10.311, 6.939], [2.9, 5.617, 5.983], [6.392, 8.9, 7.782], [5.436, 4.038, 6.068], [1.025, 3.04, 12.165], [5.972, 9.547, 17.456], [6.573, 3.088, 9.725], [0.161, 3.307, 6.036], [8.515, 2.015, 5.863], [6.31, 5.409, 10.803], [6.832, 9.574, 14.948], [9.195, 8.682, 14.054], [2.705, 2.592, 9.913], [8.163, 4.522, 13.426], [6.05, 1.65, 9.21], [7.073, 1.446, 6.294], [10.377, 5.223, 7.788], [4.625, 1.343, 8.491], [3.629, 8.592, 6.147], [8.716, 4.825, 9.778], [6.535, 8.962, 6.143], [9.963, 1.967, 6.566], [4.356, 5.309, 8.407], [1.596, 4.525, 14.372], [9.2, 5.596, 5.468], [0.67, 4.356, 13.087], [3.304, 0.159, 10.419], [6.56, 8.63, 16.27], [9.123, 9.906, 8.603], [1.372, 5.433, 5.515], [4.016, 4.548, 5.396], [2.956, 5.472, 7.609], [5.168, 4.098, 7.683], [2.117, 0.875, 8.013], [9.66, 3.861, 13.748], [3.246, 7.139, 5.576], [9.157, 5.873, 8.641], [7.617, 10.332, 12.579], [4.253, 7.436, 23.604], [3.408, 2.305, 14.376], [0.756, 10.25, 23.559], [5.886, 4.749, 19.436], [4.261, 8.882, 19.966], [0.755, 3.63, 22.069], [4.256, 8.882, 22.082], [0.797, 1.979, 15.999], [6.007, 5.045, 21.587], [2.584, 3.601, 19.082], [9.94, 6.707, 18.662], [1.675, 1.431, 19.056], [4.254, 3.629, 22.071], [2.293, 9.909, 17.478], [7.985, 7.962, 16.688], [6.007, 10.295, 21.597], [0.754, 4.995, 23.544], [7.753, 10.249, 23.558], [7.757, 4.996, 23.544], [2.505, 5.044, 21.588], [6.924, 1.203, 18.973], [9.525, 0.301, 18.675], [2.704, 10.16, 19.479], [7.752, 2.192, 23.6], [5.507, 7.5, 15.751], [7.752, 7.436, 23.602], [3.018, 7.163, 16.758], [6.004, 6.291, 23.174], [9.64, 8.637, 18.932], [4.253, 2.19, 23.602], [0.755, 8.883, 22.084], [0.633, 0.685, 17.506], [9.076, 6.876, 15.411], [2.506, 2.515, 21.787], [9.505, 7.769, 21.792], [7.755, 8.882, 22.083], [9.504, 10.295, 21.602], [4.645, 5.986, 16.945], [6.004, 7.768, 21.791], [2.504, 10.296, 21.6], [9.504, 6.29, 23.174], [9.503, 1.048, 23.183], [2.504, 6.291, 23.174], [0.868, 9.054, 19.875], [10.182, 4.808, 18.225], [0.755, 2.192, 23.599], [8.68, 1.915, 19.548], [6.004, 1.044, 23.181], [0.011, 9.157, 17.072], [2.259, 3.325, 15.799], [1.463, 4.408, 17.408], [4.407, 3.358, 20.0], [0.723, 3.905, 19.862], [7.706, 3.717, 19.96], [7.09, 3.793, 14.378], [9.504, 2.516, 21.788], [4.259, 10.248, 23.556], [0.515, 7.078, 15.387], [4.256, 4.995, 23.544], [9.194, 5.108, 16.432], [4.427, 4.469, 15.481], [9.428, 2.814, 17.997], [5.991, 9.833, 19.431], [9.506, 5.044, 21.586], [6.003, 2.516, 21.788], [7.753, 3.631, 22.07], [2.505, 7.77, 21.792], [6.115, 3.699, 17.768], [5.303, 1.946, 17.72], [2.505, 1.046, 23.182], [7.787, 8.931, 19.868], [0.755, 7.436, 23.603], [2.3, 9.039, 14.681], [6.048, 6.354, 18.317], [3.421, 2.639, 17.39], [5.673, 1.666, 12.912], [8.778, 1.437, 10.48], [8.742, 2.817, 15.836], [0.648, 5.62, 12.084], [5.18, 3.016, 14.384], [3.151, 2.066, 12.136], [5.765, 1.883, 15.743], [8.274, 6.079, 13.705], [0.689, 8.016, 12.422], [3.785, 5.192, 18.567], [4.252, 8.084, 13.818], [1.516, 4.423, 10.229], [9.486, 1.761, 12.503], [1.694, 8.335, 16.213], [4.412, 0.706, 19.075], [8.88, 0.864, 14.547]]}, "structure_after_r2SCAN": {"cell_angstrom": [10.5, 10.5, 29.0], "elements": "O Si Si O Si Si O O O O O O O O Si Si O Si O O Si O Si O O O O O O O O O Si Si Si Si O Si O O O O O O O O O Si Si Si O O Si O Si Si Si O O Si O Si O O O O O O O O Si O O O O Hf O Hf Hf O O Hf O O Hf O O O O O O O O O Hf O O O O Hf Hf O Hf Hf Hf O O Hf O Hf O O Hf Hf Hf O Hf O Hf Hf O Hf O O O O O O O O O O O O Hf O O Hf O O Hf Hf O O O O O O O Ca O Nb Ca O O Ca O Ca Ca Ca Nb O O", "tags": "0011110101001001111010101000011110000011100111111000010001011110000010012121122121112112222211121212122112222122222112121111111221211112222112121111111111111111111", "positions_angstrom": [[3.792, 8.636, 7.783], [7.759, 6.128, 6.05], [8.94, 0.909, 9.012], [5.0, 9.767, 12.257], [10.343, 8.837, 9.015], [3.933, 9.273, 11.07], [2.529, 9.743, 5.854], [3.9, 5.16, 9.969], [0.84, 8.974, 7.658], [9.714, 7.309, 9.092], [9.82, 1.981, 8.186], [0.315, 0.647, 6.166], [0.378, 9.231, 10.428], [5.934, 2.507, 5.76], [5.158, 8.145, 8.525], [6.261, 0.304, 12.033], [7.982, 3.775, 11.902], [3.146, 1.252, 9.185], [4.519, 6.393, 12.406], [5.305, 6.587, 8.142], [8.327, 9.899, 13.956], [7.894, 6.068, 7.661], [4.803, 5.197, 11.465], [7.062, 10.428, 5.714], [4.609, 3.76, 12.197], [6.581, 5.103, 5.602], [7.075, 1.338, 7.912], [5.059, 8.904, 5.477], [7.426, 7.683, 5.641], [4.959, 8.503, 10.049], [2.838, 8.414, 11.753], [6.186, 0.584, 10.411], [7.362, 4.234, 10.493], [0.003, 4.905, 6.189], [1.467, 10.311, 6.939], [2.9, 5.617, 5.983], [6.392, 8.9, 7.782], [5.436, 4.038, 6.068], [0.906, 3.012, 11.899], [5.907, 9.278, 17.134], [6.552, 3.076, 9.705], [0.161, 3.307, 6.036], [8.515, 2.015, 5.863], [6.301, 5.396, 10.755], [6.984, 9.523, 14.795], [9.359, 8.666, 13.894], [2.71, 2.617, 9.846], [8.222, 4.551, 13.342], [6.044, 1.633, 9.216], [7.073, 1.446, 6.294], [10.377, 5.223, 7.788], [4.625, 1.343, 8.491], [3.629, 8.592, 6.147], [8.704, 4.795, 9.731], [6.535, 8.962, 6.143], [9.963, 1.967, 6.566], [4.356, 5.309, 8.407], [1.756, 4.38, 13.999], [9.2, 5.596, 5.468], [0.643, 4.321, 12.865], [3.317, 0.178, 10.422], [6.776, 8.493, 16.052], [9.107, 9.899, 8.548], [1.372, 5.433, 5.515], [4.016, 4.548, 5.396], [2.956, 5.472, 7.609], [5.168, 4.098, 7.683], [2.117, 0.875, 8.013], [9.702, 3.857, 13.633], [3.246, 7.139, 5.576], [9.157, 5.873, 8.641], [7.706, 10.197, 12.418], [4.376, 7.332, 23.18], [3.525, 2.144, 14.269], [0.878, 10.147, 23.135], [6.217, 4.922, 19.097], [4.354, 8.788, 19.569], [0.878, 3.527, 21.645], [4.378, 8.778, 21.658], [1.018, 1.898, 15.684], [6.13, 4.942, 21.163], [2.756, 4.084, 18.787], [9.921, 6.554, 18.414], [1.545, 1.107, 18.642], [4.377, 3.526, 21.647], [2.42, 9.708, 17.051], [8.248, 8.035, 16.59], [6.129, 10.192, 21.173], [0.877, 4.892, 23.12], [7.875, 10.146, 23.134], [7.88, 4.893, 23.12], [2.628, 4.94, 21.164], [6.995, 1.195, 18.594], [9.484, 0.138, 18.103], [2.72, 10.022, 19.065], [7.875, 2.088, 23.176], [6.034, 7.207, 15.354], [7.875, 7.333, 23.178], [3.435, 7.125, 15.906], [6.126, 6.188, 22.75], [9.648, 8.495, 18.508], [4.375, 2.086, 23.178], [0.878, 8.78, 21.66], [0.697, 0.471, 17.024], [9.247, 6.861, 15.236], [2.628, 2.412, 21.363], [9.628, 7.666, 21.368], [7.877, 8.779, 21.659], [9.626, 10.192, 21.178], [5.002, 5.9, 16.586], [6.126, 7.665, 21.367], [2.626, 10.193, 21.176], [9.626, 6.187, 22.75], [9.626, 0.945, 22.759], [2.627, 6.188, 22.75], [0.922, 8.904, 19.457], [10.202, 4.688, 17.928], [0.877, 2.088, 23.174], [8.841, 1.707, 19.165], [6.126, 0.941, 22.757], [0.166, 8.87, 16.692], [2.335, 3.339, 15.576], [1.531, 4.58, 17.088], [4.646, 3.413, 19.494], [0.858, 3.842, 19.49], [7.876, 3.662, 19.511], [7.086, 3.879, 14.259], [9.626, 2.413, 21.364], [4.381, 10.144, 23.132], [0.683, 6.884, 14.976], [4.378, 4.892, 23.12], [9.199, 5.061, 16.168], [4.424, 4.391, 15.214], [9.52, 2.698, 17.66], [6.037, 9.769, 19.03], [9.628, 4.94, 21.162], [6.125, 2.413, 21.364], [7.876, 3.528, 21.645], [2.628, 7.666, 21.368], [6.098, 4.025, 17.327], [5.272, 2.188, 17.757], [2.627, 0.943, 22.758], [7.851, 8.879, 19.489], [0.877, 7.333, 23.179], [2.186, 9.068, 14.278], [6.339, 6.508, 18.029], [3.405, 2.815, 17.284], [5.934, 1.606, 12.893], [8.683, 1.437, 10.42], [8.343, 2.685, 15.757], [0.614, 5.59, 11.874], [5.251, 2.91, 14.267], [3.014, 2.11, 12.082], [5.876, 1.954, 15.767], [8.386, 6.112, 13.549], [0.745, 7.975, 12.388], [3.934, 5.578, 18.284], [4.315, 7.978, 13.786], [1.47, 4.436, 10.047], [9.481, 1.775, 12.402], [1.864, 8.184, 15.794], [4.44, 0.65, 18.737], [8.946, 0.828, 14.401]]}, "run_times": ["melt and quench of 2 cells with the learned potential PET-MAD, 64 runs (163 atoms): 3,437 to 7,328 s each on 4 vCPUs (AMD EPYC).", "r²SCAN relaxation, 128 runs (163 atoms): 124 to 927 s each on 16 vCPUs (AMD EPYC, Intel Xeon).", "HSE06 single point, 4 runs (163 atoms): 582 to 1,084 s each on 16 vCPUs (AMD EPYC, Intel Xeon)."]}